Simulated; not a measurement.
{"what": "The least recoil energy that knocks Cl off a surface, as in sputtering and in the ion step of plasma atomic layer etching", "surface": "bare Ge(100), with buckled dimers (p(2×2)), then modified (added Cl: 6 in the cell, or 4.7 per nm²)", "kick": "It's given to the Cl atom, along the outward normal.", "series": "Other records change the material, its ending, the modifier, its coverage, the kicked atoms or the angle.", "method": "Born–Oppenheimer molecular dynamics in plane-wave PAW DFT, with r²SCAN in VASP, a cutoff of 400 eV and no dipole correction. It has a shifted 2×2 mesh, Gaussian smearing of 0.08 eV, whose free energy it follows, and the PAW files Cl, Ge and H.", "search": "The kicked atoms are given one common velocity, and the rest start still, at 0 K. Velocity Verlet moves them on VASP's forces, with no thermostat and a time step that keeps each move under about 0.1 Å. As bonds stretch, the electrons are solved again from spin-polarised starts, and a lower state is taken. A trial near the threshold then goes back to about where that state became the lower. The energy that it still gains is added to the outward motion of the kicked atoms and their ligands. A trial ends once the leading atom has turned back, or has come clear, with whatever it carries, by 2.5 Å more than the covalent radii's sum and at least 4 Å, or by 0.8 Å less once it's over the whole slab and pulled by under 0.2 eV/Å. One that does neither in 1.6 ps or 700 steps, or that nears the slab's next image, counts as not leaving. One that is clear counts as leaving if it has energy to spare. That is its kinetic energy along the normal, less the binding that remains and the numerical drift of the total energy, of which a hot molecule, or one with atoms that weren't kicked, is charged only its rise's share. The binding comes from the slab and the fragment calculated apart, each neutral and as it stands. Kicks are tried until one that takes it off and one that doesn't lie within 6%. That assumes that a stronger kick never does less, which can fail where the atom runs into others or can take them with it. Where that seemed likely, a weaker kick was tried too.", "limits": "This is one site and one direction, and counts only the first flight. What leaves is taken to be neutral, and the electrons stay in their lowest state that was found. Their total spin is free to change, which a real flight may be too quick for, and would then cost more. There are no vibrations, which would spread the threshold, and no spin–orbit coupling, which would lower it for a heavy open-shell atom. It isn't the ion energy at which sputtering begins, since an ion passes on only part of its energy, and that has to be turned outwards.", "check_against_measurements": "Three thresholds in r²SCAN were checked against electron-beam damage. A threshold's largest part is the energy to free an atom, which was checked by 24 elements' cohesive energies, without zero-point or spin–orbit terms. In r²SCAN those are a mean of 0.36 eV (6%) off, and the differences between elements 0.51 eV (25%), of which 94% have the right sign. The three thresholds meet the marks that were set beforehand, but those differences miss theirs, of 20%, so a comparison between elemental solids is rough. Its bonds to other elements weren't checked.", "slab": "Cl₆Ge₅₆H₁₆, over 128 Å². The slab was cut from the bulk crystal, with 7 atomic layers and an H-capped back. The lowest 2 layers and their H are held. Of the surface before its modification: The p(2×2) buckling stands in for the real face's closely related c(4×2). The modified layer is the lowest, in r²SCAN+rVV10 in our DFT code, of those that learned potentials proposed after 5,300 trial structures. A plasma leaves a layer that is less ordered, and often thicker. Its lattice is r²SCAN+rVV10's, from our DFT code. Its free atoms were relaxed in r²SCAN in VASP, to a largest force of 0.04 eV/Å.", "threshold_in_r²SCAN": {"eV": 3.97, "between_eV": [3.843, 4.054], "found": "where the spare energy vanishes, by interpolation", "the_Cl_leaves_just_above_it_as": "Cl", "ratio_to_the_frozen_removal_energy": 1.12}, "the_kicked_atoms": {"about": "In r²SCAN, before the kick. Bonds are judged by distance, up to 1.25 times the covalent radii's sum, but none is counted between a compound's cations, and only one for an H on a non-metal. Bader's charges scatter by about 0.1 e between like atoms, and divide a bond between the host's own atoms unreliably.", "kicked_mass_Da": 35.5, "depth_of_the_Cl_under_the_highest_atom_Å": 0.0, "bonds_to_the_rest_Å": {"Cl–Ge": [2.17]}, "Bader_charges_e": {"the_kicked_Cl": -0.5, "mean_of_the_atoms_that_hold_it": {"Ge": 0.48}}, "the_slab's_gap_on_these_k_points_eV": 0.88}, "frozen_removal_energy": {"about": "The energy to take the kicked atoms far away with every atom frozen, theirs and the slab's, as single points on the r²SCAN structure. The slab and the free atoms are each neutral, and each the lowest that a few starting spins led to. The other methods start from r²SCAN's electronic states, and only rVV10 has long-range dispersion. Nothing relaxes, so it's more than a desorption energy.", "eV": {"r²SCAN": 3.54, "r²SCAN+rVV10": 3.65, "PBEsol": 3.79, "RPBE": 3.28, "HSE06": 3.53}, "the_methods": "agree that it costs energy", "spread_eV": 0.51, "spread_%_of_r²SCAN's": 14.4, "moments_in_r²SCAN_μB": {"free Cl": 1, "the slab that is left": 1.0}}, "trials_in_r²SCAN": [{"kick_eV": 3.843, "outcome": "Cl comes clear, but would fall back", "after_fs": 174, "steps_calculated": 49, "highest_rise_Å": 2.91, "kinetic_energy_along_the_normal_eV": 0.04, "binding_that_remains_eV": 0.22, "spare_eV": -0.18, "gained_by_changes_of_spin_state_eV": 0.03, "drift_of_the_total_energy_%_of_the_kick": -0.1}, {"kick_eV": 4.054, "outcome": "Cl leaves", "after_fs": 107, "steps_calculated": 35, "highest_rise_Å": 2.71, "kinetic_energy_along_the_normal_eV": 0.39, "binding_that_remains_eV": 0.27, "spare_eV": 0.11, "gained_by_changes_of_spin_state_eV": 0.02, "drift_of_the_total_energy_%_of_the_kick": 0.4}, {"kick_eV": 5.256, "outcome": "Cl leaves", "after_fs": 68, "steps_calculated": 30, "highest_rise_Å": 2.64, "kinetic_energy_along_the_normal_eV": 1.76, "binding_that_remains_eV": 0.27, "spare_eV": 1.46, "gained_by_changes_of_spin_state_eV": 0.04, "drift_of_the_total_energy_%_of_the_kick": 0.5}], "the_slowest_flight_that_left": {"about": "In r²SCAN, after the kick of 4.054 eV. The rise, the kinetic energy and the pull are along the normal, for the centre of mass of the kicked atoms with any ligands that hung on them, less any that have broken away. Their moment is that within the PAW spheres, which hold only part of it.", "columns": ["fs", "rise_Å", "kinetic_energy_eV", "the_cell's_potential_energy_eV", "pull_back_eV_per_Å", "moment_μB"], "rows": [[13.15, 0.58, 3.02, 1.01, 2.38, 0.0], [25.11, 1.02, 2.04, 1.89, 2.03, 0.0], [43.21, 1.55, 1.13, 2.68, 1.45, 0.0], [67.1, 2.06, 0.65, 3.16, 0.64, 0.44], [93.89, 2.51, 0.44, 3.4, 0.28, 0.5]], "hardest_pull_eV_per_Å": 2.38, "at_a_rise_of_Å": 0.58, "as_Cl_comes_clear": {"angle_from_the_normal_deg": 21, "kinetic_energy_of_its_sideways_motion_eV": 0.06, "kinetic_energy_of_the_slab_eV": 0.18, "largest_move_of_an_atom_of_the_slab_Å": 0.47}}, "least_energy_of_a_particle_that_could_give_the_kick": {"about": "By the kinematics of one elastic head-on collision, from the r²SCAN threshold. They hold only for one direct hit from behind the atom, as by an electron that has crossed a thin foil, and aren't thresholds for a plasma's ions.", "an_ion_eV": {"He": 10.9, "Ne": 4.3, "Ar": 3.99, "Kr": 4.76, "Xe": 5.94}, "an_electron_keV": 60.6}, "tests_of_the_method": {"The frozen removal energy in r²SCAN on a Γ-centred 3×3 mesh": {"eV": 3.54, "difference_eV": 0.0, "difference_%": 0.0}}, "structure": {"about": "In Å, with atoms counted from 0.", "cell": [[11.313, 0.0, 0.0], [0.0, 11.313, 0.0], [0.0, 0.0, 25.3]], "symbols": ["Ge", "Ge", "Ge", "Ge", "Ge", "Ge", "Ge", "Ge", "Ge", "Ge", "Ge", "Ge", "Ge", "Ge", "Ge", "Ge", "H", "H", "H", "H", "H", "H", "H", "H", "H", "H", "H", "H", "H", "H", "H", "H", "Ge", "Ge", "Ge", "Ge", "Ge", "Ge", "Ge", "Ge", "Ge", "Ge", "Ge", "Ge", "Ge", "Ge", "Ge", "Ge", "Ge", "Ge", "Ge", "Ge", "Ge", "Ge", "Ge", "Ge", "Ge", "Ge", "Ge", "Ge", "Ge", "Ge", "Ge", "Ge", "Ge", "Ge", "Ge", "Ge", "Ge", "Ge", "Ge", "Ge", "Cl", "Cl", "Cl", "Cl", "Cl", "Cl"], "positions": [[8.485, 5.657, 2.938], [0.0, 8.485, 2.938], [8.485, 0.0, 2.938], [0.0, 2.828, 2.938], [2.828, 5.657, 2.938], [5.657, 8.485, 2.938], [2.828, 0.0, 2.938], [5.657, 2.828, 2.938], [9.899, 4.243, 4.352], [1.414, 7.071, 4.352], [9.899, 9.899, 4.352], [1.414, 1.414, 4.352], [4.243, 4.243, 4.352], [7.071, 7.071, 4.352], [4.243, 9.899, 4.352], [7.071, 1.414, 4.352], [7.63, 4.815, 2.007], [9.34, 6.498, 2.007], [0.842, 9.34, 2.007], [10.472, 7.63, 2.007], [7.648, 10.459, 2.0], [9.322, 0.855, 2.0], [10.459, 1.992, 2.0], [0.855, 3.665, 2.0], [1.992, 4.802, 2.0], [3.665, 6.511, 2.0], [4.802, 7.648, 2.0], [6.511, 9.322, 2.0], [1.974, 10.472, 2.007], [3.683, 0.842, 2.007], [4.815, 1.974, 2.007], [6.498, 3.683, 2.007], [0.018, 5.639, 5.757], [2.849, 8.466, 5.763], [11.288, 0.023, 5.763], [2.812, 2.845, 5.752], [5.634, 5.682, 5.763], [8.465, 8.505, 5.759], [5.684, 11.286, 5.758], [8.504, 2.808, 5.763], [1.418, 4.239, 7.231], [4.25, 7.083, 7.259], [1.409, 9.901, 7.096], [4.246, 1.411, 7.083], [7.069, 4.248, 7.096], [9.9, 7.071, 7.095], [7.078, 9.892, 7.253], [9.887, 1.407, 7.259], [2.823, 5.651, 8.687], [5.646, 8.512, 8.726], [2.864, -0.022, 8.468], [5.679, 2.792, 8.468], [8.489, 5.655, 8.471], [11.316, 8.481, 8.471], [8.458, 0.011, 8.726], [0.006, 2.834, 8.687], [4.307, 4.186, 10.015], [7.131, 7.009, 10.01], [4.271, 10.073, 10.073], [6.897, 1.386, 10.073], [9.838, 4.293, 10.015], [1.364, 7.133, 10.015], [9.961, 9.839, 10.01], [1.471, 1.35, 10.015], [6.221, 5.098, 11.245], [9.013, 7.957, 11.259], [5.307, 0.35, 11.752], [7.962, 3.276, 11.221], [10.799, 6.172, 11.263], [2.381, 9.008, 11.221], [0.559, 10.749, 11.245], [3.614, 2.042, 10.936], [5.643, 5.582, 13.276], [14.179, 8.509, 13.275], [8.472, 8.498, 13.284], [0.075, 11.327, 13.276], [8.461, 2.791, 13.275], [11.338, 5.632, 13.289]], "held_atoms": [0, 1, 2, 3, 4, 5, 6, 7, 8, 9, 10, 11, 12, 13, 14, 15, 16, 17, 18, 19, 20, 21, 22, 23, 24, 25, 26, 27, 28, 29, 30, 31], "kicked_atoms": [74], "direction_of_the_kick": [0, 0, 1], "moves_of_over_0.2_Å_by_the_end_of_the_trial_at_4.054_eV": {"Ge 65": [-0.06, 0.07, 0.46], "Cl 74": [0.34, -0.34, 2.71]}}, "run_times": ["r²SCAN relaxation in VASP (78 atoms): 267 s on 32 vCPUs (Intel Xeon).", "single point in VASP (r²SCAN), 7 runs (77 to 78 atoms): 62 to 524 s each on 32 vCPUs (AMD EPYC, Intel Xeon).", "single points of a free atom or molecule in VASP, in several spin states (r²SCAN) (1 atoms): 31 s on 16 vCPUs (AMD EPYC).", "a leg of a r²SCAN trajectory in VASP, 3 runs (78 atoms): 2,764 to 3,677 s each on 32 vCPUs (AMD EPYC, Intel Xeon).", "single points in VASP (r²SCAN, r²SCAN+rVV10, PBEsol, RPBE), 2 runs (77 to 78 atoms): 136 to 338 s each on 32 vCPUs (Intel Xeon).", "single points of a free atom or molecule in VASP, in several spin states (r²SCAN, r²SCAN+rVV10, PBEsol, RPBE) (1 atoms): 41 s on 16 vCPUs (AMD EPYC).", "r²SCAN single point in VASP, with Bader's charges by critic2 (78 atoms): 103 s on 32 vCPUs (AMD EPYC).", "single points in VASP (r²SCAN, HSE06), 2 runs (77 to 78 atoms): 1,219 to 1,287 s each on 32 vCPUs (AMD EPYC).", "single points of a free atom or molecule in VASP, in several spin states (r²SCAN, HSE06) (1 atoms): 42 s on 16 vCPUs (Intel Xeon)."]}